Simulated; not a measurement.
{"material": "amorphous Al₅₅Si₃₈Y₇ oxynitride with 18% N", "family": "amorphous high-κ oxides", "design": {"base": "Al", "second": "Y", "second_percent": 7, "third": "Si", "third_percent": 38, "fourth": null, "fourth_percent": 0, "nitrogen": 18}, "nominal_atomic_percent": {"Al": 21.56, "N": 10.94, "O": 49.85, "Si": 14.9, "Y": 2.74}, "method": "One cell of this glass, which learned potentials quenched from the melt and DFT then relaxed. One cell's values scatter about the glass's. Springs kept the hot anions from pairing. So fast a quench leaves more disorder than a real glass has, and the composition may really crystallise or unmix. VASP then calculated the cells in r²SCAN+rVV10 at one k-point, without spin. A cell counts as relaxed if no force is over 0.15 eV/Å. A learned potential proposes how the ions follow a strain or a field, and directions in which it slides are pinned. That can leave one cell's modulus a fifth too high. The moduli are Voigt's averages, an upper bound. Neighbours are counted within 1.32 times the cation's usual distance to its three nearest anions, and their means are over the cations. The mean bond length averages each kind of bond's median. The formation energy is from the elements' crystals and molecules, whose runs had their own cutoff and k-meshes, with no correction. The electrons' responses are plain r²SCAN's. The spectrum is of independent electrons on a finer mesh, with the empty bands raised by HSE06's shift. Tauc's line is fitted where α is 30,000 to 200,000 per cm, and no gap is given where it ends well below the cells' lowest transitions. The index is at 633 nm, from ε∞ in a finite field, with that spectrum's dispersion.", "check_against_measurements": {"summary": "Against measurements on dense films and bulk glasses of oxides and oxynitrides, this method's mean error, and its root-mean-square error in a change, were: density 1% low and 5% (45 cases); Young's modulus 18% low and 21% (29 cases); index 1% high and 3% (34 cases); dielectric constant κ 3% low and 37% (76 cases); Tauc gap 13% low and 23% (31 cases, and 1 with no value). Over amorphous materials of all sorts, they were 1% high and 2% for 50 bond lengths, and 1% high and 13% for 53 coordination numbers. No formation energy or thermal conductivity was compared.", "properties": {"density": {"bar": "met", "least_change_taken_as_resolved": "12%"}, "Young's modulus": {"bar": "missed, with an error in a change of 21% (23% among films), against a bar of 11% and 64% for predicting no change", "least_change_taken_as_resolved": "26%"}, "refractive index": {"bar": "missed, with an error in a change of 4.1% among films, against a bar of 3.5% and 19% for predicting no change", "least_change_taken_as_resolved": "7%"}, "dielectric constant κ": {"bar": "missed, with an error in a change of 37% (45% among films), against a bar of 15% and 90% for predicting no change", "least_change_taken_as_resolved": "57%"}, "Tauc gap": {"bar": "missed, with an error in a change of 23%, against a bar of 9% and 39% for predicting no change", "least_change_taken_as_resolved": "26%"}, "mean bond length": {"bar": "missed, with an error in a change of 2.7% among films, against a bar of 2% and 22% for predicting no change", "least_change_taken_as_resolved": "4%"}, "mean coordination number": {"bar": "missed, with an error in a change of 13% (15% among films), against a bar of 10% and 69% for predicting no change", "least_change_taken_as_resolved": "17%"}}}, "atoms_in_the_cell": {"Al": 22, "N": 11, "O": 51, "Si": 15, "Y": 3}, "density_g_per_cm3": 3.044, "youngs_modulus_gpa": 123.129, "mean_coordination": 4.3, "mean_bond_length_angstrom": 1.806, "formation_energy_ev_per_atom": -2.757, "static_dielectric_constant": 8.152, "refractive_index": 1.712, "tauc_gap_ev": 5.461, "bulk_modulus_gpa": 97.604, "shear_modulus_gpa": 47.734, "electronic_dielectric_constant": 2.877, "hse06_gap_between_levels_at_gamma_ev": 4.264, "failures": [], "structure_from_the_learned_potential": {"cubic_cell_side_angstrom": 10.717, "positions_angstrom": {"Al": [[3.695, 9.643, 2.159], [5.189, 7.208, 10.518], [3.328, 4.517, 9.914], [8.15, 9.285, 5.717], [10.522, 9.171, 3.8], [6.109, 0.072, 6.994], [9.937, 1.713, 9.461], [7.563, 8.831, 3.183], [1.594, 0.23, 4.43], [8.176, 6.119, 9.886], [1.111, 5.753, 6.198], [2.928, 2.794, 5.944], [10.456, 7.485, 8.848], [9.443, 3.988, 2.712], [1.172, 3.564, 2.207], [3.517, 2.05, 1.154], [6.093, 2.239, 4.996], [4.437, 1.936, 8.764], [0.325, 2.936, 5.324], [6.236, 4.833, 0.306], [4.303, 9.424, 8.163], [4.359, 1.257, 3.486]], "N": [[9.021, 8.253, 4.309], [6.257, 3.818, 1.771], [10.038, 6.058, 10.043], [2.77, 9.996, 8.979], [4.437, 5.759, 3.144], [7.119, 9.252, 7.222], [6.11, 4.01, 4.547], [10.456, 4.195, 1.229], [7.657, 3.848, 6.852], [6.16, 1.411, 3.403], [7.18, 4.63, 9.489]], "O": [[7.004, 1.348, 0.799], [9.36, 5.759, 3.128], [3.773, 7.777, 7.369], [8.106, 9.809, 1.843], [0.864, 0.266, 7.248], [2.404, 9.427, 0.921], [1.662, 1.759, 5.208], [5.26, 0.407, 8.535], [1.792, 2.043, 1.541], [0.28, 8.473, 2.293], [0.216, 0.143, 3.329], [3.07, 10.699, 3.577], [4.626, 8.061, 1.239], [2.879, 1.816, 7.825], [3.821, 2.769, 10.27], [8.345, 7.622, 8.97], [8.713, 1.545, 8.244], [0.155, 3.427, 3.667], [6.754, 9.472, 4.636], [5.612, 8.37, 9.207], [1.703, 4.797, 10.454], [9.439, 10.415, 5.862], [1.895, 5.175, 2.668], [5.288, 3.226, 8.052], [10.243, 6.096, 5.61], [7.658, 6.205, 5.177], [3.405, 5.243, 8.327], [10.326, 8.597, 7.498], [4.182, 8.44, 3.539], [9.542, 2.366, 5.821], [6.55, 7.43, 2.956], [0.627, 8.485, 10.082], [8.446, 2.62, 2.705], [1.307, 3.988, 6.364], [3.99, 2.967, 2.667], [5.952, 5.569, 6.964], [2.272, 6.443, 5.025], [4.261, 0.53, 1.574], [3.284, 4.097, 4.798], [4.64, 9.928, 6.464], [0.885, 1.008, 9.668], [7.542, 9.921, 9.963], [0.976, 9.413, 5.236], [7.032, 1.391, 6.265], [1.296, 6.659, 7.802], [6.833, 6.596, 0.322], [10.372, 3.369, 9.289], [4.368, 1.818, 5.315], [3.035, 7.472, 9.776], [4.592, 5.493, 10.691], [9.421, 0.723, 0.182]], "Si": [[2.199, 8.884, 10.111], [2.889, 6.743, 8.234], [0.021, 9.803, 6.567], [6.969, 2.252, 2.19], [0.061, 4.502, 10.313], [7.945, 0.062, 0.552], [6.482, 4.315, 8.027], [7.232, 8.815, 8.828], [1.877, 0.623, 8.442], [2.913, 5.407, 3.964], [9.131, 6.552, 4.555], [5.218, 4.17, 3.085], [8.369, 2.297, 6.869], [6.875, 4.899, 5.733], [4.99, 7.299, 2.67]], "Y": [[0.34, 6.513, 1.509], [0.539, 0.028, 1.217], [5.218, 8.097, 5.575]]}}, "structure_relaxed_by_dft": {"cubic_cell_side_angstrom": 10.71, "positions_angstrom": {"Al": [[3.701, 9.637, 2.152], [5.141, 7.204, 10.491], [3.314, 4.505, 9.896], [8.141, 9.277, 5.722], [10.524, 9.167, 3.807], [6.102, 0.074, 6.988], [9.935, 1.698, 9.455], [7.552, 8.832, 3.184], [1.61, 0.226, 4.441], [8.157, 6.112, 9.88], [1.1, 5.748, 6.196], [2.93, 2.799, 5.941], [10.435, 7.469, 8.845], [9.441, 4.003, 2.699], [1.175, 3.572, 2.204], [3.516, 2.051, 1.152], [6.086, 2.24, 5.002], [4.439, 1.935, 8.756], [0.33, 2.931, 5.311], [6.217, 4.835, 0.312], [4.302, 9.413, 8.157], [4.363, 1.258, 3.48]], "N": [[9.014, 8.251, 4.308], [6.255, 3.825, 1.78], [10.017, 6.036, 10.014], [2.759, 9.976, 8.965], [4.436, 5.767, 3.154], [7.125, 9.263, 7.229], [6.105, 4.014, 4.561], [10.457, 4.198, 1.218], [7.662, 3.843, 6.856], [6.163, 1.425, 3.405], [7.182, 4.603, 9.504]], "O": [[6.994, 1.349, 0.799], [9.337, 5.765, 3.116], [3.769, 7.762, 7.358], [8.11, 9.808, 1.85], [0.848, 0.281, 7.249], [2.404, 9.424, 0.92], [1.668, 1.762, 5.204], [5.251, 0.401, 8.529], [1.791, 2.045, 1.545], [0.287, 8.469, 2.297], [0.227, 0.145, 3.345], [3.074, 10.695, 3.568], [4.611, 8.065, 1.231], [2.877, 1.812, 7.829], [3.812, 2.765, 10.259], [8.333, 7.615, 8.966], [8.712, 1.527, 8.237], [0.159, 3.449, 3.662], [6.745, 9.452, 4.641], [5.597, 8.368, 9.193], [1.696, 4.82, 10.434], [9.437, 10.405, 5.846], [1.904, 5.182, 2.654], [5.291, 3.216, 8.038], [10.225, 6.089, 5.603], [7.643, 6.215, 5.184], [3.403, 5.226, 8.306], [10.317, 8.595, 7.508], [4.183, 8.436, 3.535], [9.539, 2.364, 5.809], [6.557, 7.43, 2.924], [0.632, 8.444, 10.093], [8.459, 2.62, 2.682], [1.314, 3.983, 6.355], [3.996, 2.965, 2.659], [5.964, 5.575, 6.984], [2.27, 6.441, 5.031], [4.27, 0.534, 1.571], [3.294, 4.096, 4.785], [4.638, 9.913, 6.454], [0.883, 0.991, 9.679], [7.529, 9.906, 9.972], [0.99, 9.4, 5.244], [7.028, 1.392, 6.264], [1.291, 6.652, 7.8], [6.794, 6.599, 0.298], [10.378, 3.349, 9.274], [4.363, 1.82, 5.316], [3.059, 7.464, 9.771], [4.571, 5.477, 10.683], [9.415, 0.721, 0.182]], "Si": [[2.199, 8.87, 10.107], [2.885, 6.728, 8.225], [0.021, 9.796, 6.569], [6.97, 2.258, 2.19], [0.056, 4.497, 10.294], [7.939, 0.065, 0.555], [6.489, 4.307, 8.039], [7.221, 8.809, 8.827], [1.871, 0.618, 8.443], [2.912, 5.411, 3.959], [9.116, 6.555, 4.543], [5.216, 4.174, 3.093], [8.369, 2.288, 6.864], [6.876, 4.897, 5.744], [4.993, 7.298, 2.658]], "Y": [[0.366, 6.533, 1.468], [0.538, 0.038, 1.231], [5.192, 8.068, 5.576]]}}, "run_times": ["melt and quench on the learned potential PET-MAD-S 1.6 (with VASP's single points, to correct its pressure), 6 runs (97 to 102 atoms): 7,476 to 8,159 s each on 4 vCPUs (AMD EPYC).", "r²SCAN+rVV10 relaxation in VASP, 6 runs (97 to 102 atoms): 246 to 448 s each on 16 vCPUs (AMD EPYC, Intel Xeon).", "r²SCAN response to a field in VASP, 4 runs (97 to 102 atoms): 852 to 1,801 s each on 16 vCPUs (AMD EPYC).", "r²SCAN+rVV10 force constants in VASP, 4 runs (97 to 102 atoms): 430 to 929 s each on 16 vCPUs (AMD EPYC, Intel Xeon).", "r²SCAN+rVV10 elastic constants in VASP, 6 runs (97 to 102 atoms): 542 to 1,131 s each on 16 vCPUs (AMD EPYC, Intel Xeon).", "HSE06 levels in VASP, 4 runs (97 to 102 atoms): 117 to 189 s each on 16 vCPUs (AMD EPYC, Intel Xeon).", "r²SCAN optical spectrum in VASP, 4 runs (97 to 102 atoms): 372 to 822 s each on 16 vCPUs (AMD EPYC, Intel Xeon)."]}